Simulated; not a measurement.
{"formula": "MgZrN2", "space_group": "I4_1/amd", "property": "relaxed structure and formation energy", "method": {"name": "r²SCAN", "program": "dft", "known_error": "On compounds other than oxides and halides in our tests, it missed measured formation enthalpies by 0.06 eV per atom and volumes by 1.6% on average. Its competing phases and elements may have used one too. Put on one zero, their energies agreed within 0.13 meV per atom in nine of ten, but about one magnetic run in fifty ended in another state."}, "notes": ["A learned potential took the relaxation's first steps, and DFT finished it. No distortion of lower symmetry was looked for, except any that an order of spins or orbitals brings, so the crystal may be unstable against one.", "The hull is built from a list of measured and predicted phases of these elements, in the same method. Most of those were relaxed by a learned potential and then loosely by DFT, which in a few left the potential's cell as it was.", "In our tests the cohesive energies of 22 transition metals missed by 0.4 eV per atom on average, and a compound carries its elements' errors in proportion.", "The formation energy is relative to hcp Mg, ω-Zr (lower in r²SCAN than its usual form) and N₂ molecules.", "The relaxed crystal is itself among the listed phases, one from the Materials Project."], "values": {"formation_energy_eV_per_atom": -1.609, "energy_above_hull_meV_per_atom": 0, "cohesive_energy_eV_per_atom": 5.85, "band_gap_eV": 1.01, "gap_is_direct": true, "least_direct_gap_eV": 1.01, "density_g_per_cm3": 5.21, "volume_Å3_per_atom": 11.44, "magnetic_order": "none", "dimensions_of_bonding": 3, "is_polar": false, "nearest_neighbours_Å": {"Zr–N": 2.21, "Mg–N": 2.23}, "neighbours": {"Mg": "6 N (4 at 2.23 and 2 at 2.39 Å) [MgN₆ octahedron]", "Zr": "6 N (2 at 2.21 and 4 at 2.23 Å), 8 Mg (4 at 3.15 and 4 at 3.20 Å) and 4 Zr at 3.20 Å [ZrN₆ octahedron]", "N": "3 Zr (1 at 2.21 and 2 at 2.23 Å) and 3 Mg (2 at 2.23 and 1 at 2.39 Å)"}, "shortest_distances_of_other_pairs_Å": {"Mg–Mg": 3.2}, "lowest_mixture_of_other_formulas": [{"formula": "MgZr2N3", "space_group": "Pnma", "share_of_atoms": 0.75, "formation_energy_eV_per_atom": -1.739, "structure_is_from": "Alexandria"}, {"formula": "Mg3N2", "space_group": "Ia-3", "share_of_atoms": 0.208, "formation_energy_eV_per_atom": -0.922, "structure_is_from": "the Materials Project"}, {"formula": "N2", "space_group": "Pa-3", "share_of_atoms": 0.042, "formation_energy_eV_per_atom": -0.016, "structure_is_from": "the Materials Project"}], "energy_above_that_mixture_meV_per_atom": -112}, "structure": {"origin_choice": 2, "cell": {"a": 4.457, "c": 9.209}, "sites": [["Mg", "4a", 0, 0.75, 0.125], ["Zr", "4b", 0, 0.25, 0.375], ["N", "8e", 0, 0.25, 0.1347]], "relaxed_in": "r²SCAN", "before_relaxation": {"source": "a calculated one from the Materials Project", "space_group": "I4_1/amd", "origin_choice": 2, "cell": {"a": 4.46, "c": 9.195}, "sites": [["Mg", "4a", 0, 0.75, 0.125], ["Zr", "4b", 0, 0.25, 0.375], ["N", "8e", 0, 0.25, 0.1344]]}}, "notes_on_the_results": {"notes": ["Through its 6 N, Mg shares edges with 4 Mg and 8 Zr, and corners with 4 Mg (Mg–N–Mg 175°) and 2 Zr. Through its 6 N, Zr shares edges with 8 Mg and 4 Zr, and corners with 2 Mg and 4 Zr (Zr–N–Zr 175°).", "Another structure of this formula, one built by analogy with a form of CaZrN₂, in space group R-3m, lies 11 meV per atom above the crystal.", "No moments survive from a start with parallel spins.", "The band gap is direct, at Γ.", "At its size, the gap in r²SCAN is typically 20 to 40% too narrow, by our tests, and can be under half the real one."]}, "run_times": {"relaxation_and_ground_state": ["r²SCAN single point, 2 runs (8 atoms): 6 s (5×5×5 k-mesh, spin-polarised) and 8 s (400 k-points) on 4 vCPUs (Intel Xeon).", "r²SCAN relaxation (8 atoms, 5×5×5 k-mesh, 5 steps): 9 s on 4 vCPUs (Intel Xeon Platinum 8375C).", "r²SCAN single point with band energies, 2 runs (8 atoms, 5×5×5 k-mesh): 6 s (bands at 70 k-points) and 6 s (bands at 3 k-points) on 4 vCPUs (Intel Xeon).", "Together these used 2.3 vCPU-minutes."]}}